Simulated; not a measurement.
{"formula": "Ca2Au3ZnGa4", "space_group": "P-4m2", "property": "Mössbauer parameters", "of": {"nucleus": "197Au"}, "method": {"name": "r²SCAN", "program": "dft", "known_error": "Those of linear gold(I) were 11 to 38% too small, and those of square-planar gold(III) up to 1.9 mm/s off, most of all where the measured one is near zero."}, "notes": ["Spin–orbit coupling is left out, which can move the gradients at and beside Au. In our tests it moved some heavy elements' by next to nothing, and Bi's in Bi₂Se₃ by over half.", "The line was fitted to shifts from −1.47 to +2.45 mm/s, so one outside that range may be further off."], "caution": "Some of these results are doubtful; see the notes after them.", "structure": {"cell": {"a": 4.256, "c": 10.966}, "sites": [["Ca", "2g", 0, 0.5, 0.2463], ["Au", "1a", 0, 0, 0], ["Au", "2g", 0, 0.5, 0.6375], ["Zn", "1b", 0.5, 0.5, 0], ["Ga", "1c", 0.5, 0.5, 0.5], ["Ga", "1d", 0, 0, 0.5], ["Ga", "2g", 0, 0.5, 0.8671]], "relaxed_in": "r²SCAN", "starting_structure": "a calculated one from the Alexandria database"}, "values": {"sites": {"Au1": {"isomer_shift_mm_per_s": null, "quadrupole_splitting_mm_per_s": -0.29, "Vzz_1e21_V_per_m2": -2.73, "asymmetry": 0, "Vzz_axis": "along c"}, "Au2": {"isomer_shift_mm_per_s": null, "quadrupole_splitting_mm_per_s": -0.67, "Vzz_1e21_V_per_m2": -6.25, "asymmetry": 0.29, "Vzz_axis": "along c (towards a neighbouring Ga)"}}}, "ground_state": {"method": "r²SCAN", "program": "dft", "energy_above_hull_meV_per_atom": 8, "magnetic_order": "none"}, "notes_on_the_results": {"notes": ["The parameters are for atoms at rest. Velocities are for the γ ray of 77.3 keV. The splitting has the sign of eQVzz, for the ground level's tabulated quadrupole moment Q of +547 mb (Stone, IAEA, INDC(NDS)-0833, 2021). A site's number counts its element's sites in the structure's order.", "At Au1 the isomer shift comes out as +3.62 mm/s.", "At Au1, a coarser mesh of k-points changes the quadrupole splitting by 0.03 mm/s.", "At Au2 the isomer shift comes out as +4.81 mm/s.", "By Löwdin's projections in the DFT code, Au1's d orbitals hold 9.60 electrons, and dxy + dx²−y² − (dxz + dyz)/2 − dz² is +0.02, with z along the axis of Vzz; Au2's d orbitals hold 9.56 electrons, and dxy + dx²−y² − (dxz + dyz)/2 − dz² is +0.01, with z along the axis of Vzz. These counts move charge from anions to cations, so they compare only between sites with like neighbours, and to about 0.03 electron. A positive imbalance makes Vzz more positive, but uneven p orbitals, which aren't counted, often outweigh it.", "The isomer shift is against a source in Pt, from the density at the nucleus by a straight line that is fitted to the measured shifts of 12 sites. It misses those by nearly a fifth of their range, so the shift isn't given as a value."]}, "run_times": {"this_property": ["r²SCAN single point with electric field gradients (10 atoms, 1,960 k-points): 78 s on 4 vCPUs (Intel Xeon).", "r²SCAN single point with electric field gradients on a coarser k-mesh as a check (10 atoms, 968 k-points): 81 s on 4 vCPUs (Intel Xeon).", "r²SCAN single point (10 atoms, 432 k-points): 35 s on 4 vCPUs (AMD EPYC).", "Together these used 13 vCPU-minutes."]}}